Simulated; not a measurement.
{"what": "Modifying a surface, as before an etch: added HBr, on bare GaAs(110)", "coverage": "9 HBr molecules in the cell, which is 6.7 per nm², or 3/2 for each (1×1) cell of the unreconstructed face", "series": "The coverage changes, through 1, 3, 6, 9 and 12 in the cell.", "method": "Plane-wave PAW DFT in our DFT code, with a smooth cutoff centred on 570 eV, a Γ-centred 3×3 mesh, a dipole correction, and Gaussian smearing of 0.02 eV, extrapolated to zero. Slabs and gases were relaxed in r²SCAN+rVV10. RPBE, rev-vdW-DF2 and HSE06 are single points on the r²SCAN+rVV10 structures and lattice, and of those only rev-vdW-DF2 has dispersion. The cell keeps the untreated lattice, so a modified layer can be strained. Energies have no zero-point, thermal or spin–orbit terms, and none is a barrier. Each slab's energy had a search for lower electronic states, spin-polarised ones included (a lighter one in HSE06). Each gas is the lowest of a few shapes, in each functional's own lowest spin, which needn't be the measured ground state.", "starting_surface": "Ga₃₀As₃₀, over 135.3 Å². The slab was cut from the bulk crystal, with 5 atomic layers and a bare, relaxed back. The lowest 2 are held.", "search": "Basin hopping with short anneals, on the learned potentials PET-MAD-XS and PET-MAD-S (1.6), which have no spin, tried 19,910 structures, with the added atoms on the surface, in its bonds and beneath it. From the lowest, 400 more were tried on another learned potential. The lowest structures on like materials, at a neighbouring coverage (after a further search) and with other added elements were also tried here, first on a learned potential. The structure shown was missed by this coverage's own search, and made from the lowest with another element in the added one's place. The surface's own atoms could move, but none was added or lost. A structure didn't count if a molecule had come off (but for a hydride that hydrogen bonds hold), if two like added atoms had bonded, if one lay among the held atoms, or if it stood over 6 Å above the starting top. DFT calculated 24 of them and relaxed 22, with PET-MAD-S choosing the optimiser's steps. The lowest in this cell needn't be the real surface's form, nor one that it can reach.", "known_errors": "This kind's check against measurements passed for structures, and missed for energies and levels. In r²SCAN+rVV10, 25 bond lengths of adatoms on metals, Si and Ge were off by a mean 1.3% (0.03 Å), and the commonest site was right in all 30 layers, though for I on Ni(100) the lowest structure was a rebuilt one, and not the measured overlayer. It overbound H, O, Cl and I on metals by a mean 12% of the bond to the free atom (0.41 eV in 14 cases, against a mark of 8%), and by 28% in the four with a halogen. On those 14, rev-vdW-DF2 erred by 12% and RPBE by 5%. They take the lowest calculated coverage, which can be below the measured one. In r²SCAN+rVV10, eight changes of a work function, ionisation energy or electron affinity were off by a mean 38% (0.51 eV, against a mark of 25%), and 11 of 12 measured signs were right. The largest error was 87% (2.6 eV), for O on diamond, where the search found a rebuilt layer that the real surface needn't have. No binding energy was checked on a semiconductor. Against nine measured enthalpies of reactions among main-group gases, the bare electronic energies were off by a mean 2% (0.16 eV) in r²SCAN+rVV10, 8% in RPBE, 5% in rev-vdW-DF2 and 2% in HSE06. Against four of tungsten's fluorides, which also lack spin–orbit coupling, r²SCAN+rVV10 overbound by a mean 7% (0.9 eV). Removal energies haven't been checked against measurements, and aren't etch rates. They can jump by several eV between coverages, with how well the hole heals. Of about 1,600 whose remaining atoms another calculation also reached, a fifth were over 10% lower with the rest in its lowest known form. RPBE's removal energies can be far below the others'. In one test each on Si, TiN and HfO₂, relaxing the slabs in RPBE at its own volume raised them by 1, 5 and 19% (up to 0.65 eV), which closed under a fifth of that difference. A second search, twice as hard and from another seed, ended over 0.05 eV a cell above or below the first in 3 of 78 plain overlayers, and in 33 of 76 rebuilt layers. Those 33 differed by a median 3% of the mean reaction energy (0.04 eV), and four by over 10%. On the same structures and one k-point, VASP differed from our DFT code by a mean 0.7% in both 173 reaction energies (0.01 eV) and 100 removal energies (0.03 eV). Lower structures can still have been missed. A rebuilt layer's shift of levels depends on the structure that its search ended in, which all the methods share. In 76 such layers a second search moved it by a mean 22% (0.24 eV) in r²SCAN+rVV10, and by up to 2 eV, with a change of sign. It moved 78 plain overlayers' shifts by a mean 4%, and seven of those by 0.05 to 0.5 eV.", "lowest_structure_in_r²SCAN+rVV10": "Back bonds broken in the cell: 6. Added atoms that lie beneath a neighbour: 0. Atoms other than H, N, O, S and halogens that lie over 1.2 Å from the starting places that they best match: 3 As (up to 6.6 Å; 3 lifted by over 1.5 Å, and at most 3.3) and 3 Ga (up to 5.0 Å; 3 lifted by over 1.5 Å, and at most 2.6). Still whole: 0 of the 9 HBr. New bonds among the surface's own atoms: 3 As–Ga.", "reaction_energies_eV (negative is downhill)": [{"reaction": "HBr(g) → HBr(surface, split or whole)", "mean_from_the_starting_surface": {"r²SCAN+rVV10": -1.23, "RPBE": -0.59, "rev-vdW-DF2": -1.02, "HSE06": -0.95}, "methods_on_its_sign": "they agree", "mean_from_6_to_9_in_the_cell": {"r²SCAN+rVV10": -0.38, "RPBE": 0.03, "rev-vdW-DF2": -0.29, "HSE06": -0.16}}], "taking_off_an_atom": {"about": "The energy to take one atom of the surface into the gas, alone or with ligands from within 5 Å. PET-MAD-S ranked up to 12 unlike atoms that have enough within that reach, mostly with only their own and the nearest others, and DFT relaxed what the easiest of those left behind. That had no further search, so each value is an upper bound on its reaction's energy in this cell. A lone atom was taken from a modified site. Bonds and moves are net changes, since a like atom can drop into the hole. Only these products were tried.", "from_this_surface": [{"leaves_as": "GaBr(g)", "its_unpaired_electrons_in_r²SCAN+rVV10": 0, "energy_eV": {"r²SCAN+rVV10": 2.4, "RPBE": 0.83, "rev-vdW-DF2": 1.64, "HSE06": 1.82}, "methods_on_the_sign": "they agree", "bonds_cut": {"As–Ga": 3}, "net_bonds_gained_by_the_rest": {"As–As": 1}, "its_ligands": "It had 1 of its 1 ligand already.", "atoms_tried": 1, "largest_move_of_the_rest_Å": 3.1}, {"leaves_as": "GaBr₃(g)", "its_unpaired_electrons_in_r²SCAN+rVV10": 0, "energy_eV": {"r²SCAN+rVV10": 2.77, "RPBE": 0.34, "rev-vdW-DF2": 2.09, "HSE06": 1.77}, "methods_on_the_sign": "they agree", "bonds_cut": {"Ga–Br": 2, "As–Ga": 3}, "its_ligands": "It had 1 of its 3 ligands, and took 2 from other atoms.", "atoms_tried": 1, "largest_move_of_the_rest_Å": 4.05, "with_the_rest_in_its_lowest_known_form": {"about": "Another calculation reached a lower structure of the remaining atoms, by taking GaBr₃ off the surface with added HBr (9 in the cell), in another structure of that surface. Getting there from this one may take several hops, which weren't calculated.", "energy_eV": {"r²SCAN+rVV10": 2.06, "RPBE": -0.15, "rev-vdW-DF2": 1.56, "HSE06": 0.97}}}, {"leaves_as": "AsBr₃(g)", "its_unpaired_electrons_in_r²SCAN+rVV10": 0, "energy_eV": {"r²SCAN+rVV10": 4.4, "RPBE": 2.05, "rev-vdW-DF2": 3.35, "HSE06": 3.54}, "methods_on_the_sign": "they agree", "bonds_cut": {"As–Ga": 2, "As–H": 2, "Ga–Br": 3}, "net_bonds_gained_by_the_rest": {"Ga–H": 2, "Ga–Br": 1}, "its_ligands": "It had none of its 3 ligands, and took 3 from other atoms.", "atoms_tried": 1, "largest_move_of_the_rest_Å": 3.31}], "from_the_starting_surface": [{"leaves_as": "Ga(g)", "its_unpaired_electrons_in_r²SCAN+rVV10": 1, "energy_eV": {"r²SCAN+rVV10": 5.01, "RPBE": 3.89, "rev-vdW-DF2": 4.36, "HSE06": 4.7}, "methods_on_the_sign": "they agree", "bonds_cut": {"As–Ga": 3}, "net_bonds_gained_by_the_rest": {"As–As": 1}, "atoms_tried": 2, "largest_move_of_the_rest_Å": 1.27}]}, "the_modified_layer": {"about": "All in r²SCAN+rVV10, as means over each group. For the surface's own atoms, two numbers are the values before and after the modification. Bonds are judged by distance. A back bond joins two of the starting surface's atoms, other than H and terminal groups, and counts as broken once it's 25% longer or another atom has gone into it. ICOHP (more negative for a stronger covalent bond, and not a bond energy) and the bond order ICOBI come from our DFT code's own, still provisional projection, and compare only between bonds of the same elements. Bader's charges are left out where their basins are in doubt. Löwdin's depend on the projection, and show only trends.", "added_atoms": [{"atoms": "9 Br, bonded to 1 Ga", "height_over_those_Å": 1.28, "Bader_charge_e": -0.53, "Löwdin_charge_e": -0.21, "Br–Ga": {"length_Å": 2.316, "ICOHP_eV": -6.11, "ICOBI": 0.91}}, {"atoms": "9 H, bonded to 1 As", "height_over_those_Å": 1.04, "Bader_charge_e": -0.17, "Löwdin_charge_e": 0.07, "H–As": {"length_Å": 1.5, "ICOHP_eV": -6.17, "ICOBI": 0.94}}], "lowest_and_highest_added_atom_over_the_starting_top_Å": [-1.03, 4.37], "mean_distance_to_the_nearest_like_added_atom_Å": {"H": 2.88, "Br": 3.61}, "the_surface's_atoms": [{"atoms": "3 As, bonded to 1 H of the added atoms", "rise_Å": -0.02, "Bader_charge_e": [-0.76, -0.29], "change_of_Löwdin_charge_e": 0.15, "back_bonds_an_atom": {"before": 4.0, "kept": 3.0, "broken": 1.0}, "kept_back_bonds": {"to": "Ga", "length_Å": [2.454, 2.441], "ICOHP_eV": [-4.91, -5.08], "ICOBI": [0.791, 0.82]}}, {"atoms": "3 lifted As, bonded to 2 H of the added atoms", "rise_Å": 3.27, "Bader_charge_e": [-0.63, 0.23], "change_of_Löwdin_charge_e": 0.35, "back_bonds_an_atom": {"before": 3.0, "kept": 2.0, "broken": 1.0}, "kept_back_bonds": {"to": "Ga", "length_Å": [2.417, 2.447], "ICOHP_eV": [-5.55, -4.79], "ICOBI": [0.986, 0.764]}}, {"atoms": "6 Ga, bonded to 1 Br of the added atoms", "rise_Å": 0.14, "Bader_charge_e": [0.7, 0.95], "change_of_Löwdin_charge_e": 0.04, "back_bonds_an_atom": {"before": 3.5, "kept": 3.0, "broken": 0.5}, "kept_back_bonds": {"to": "As", "length_Å": [2.438, 2.433], "ICOHP_eV": [-5.17, -4.98], "ICOBI": [0.862, 0.786]}}, {"atoms": "3 lifted Ga, bonded to 1 Br of the added atoms", "rise_Å": 2.62, "Bader_charge_e": [0.68, 0.98], "change_of_Löwdin_charge_e": -0.03, "back_bonds_an_atom": {"before": 3.0, "kept": 2.0, "broken": 1.0, "new": {"As": 1.0}}, "kept_back_bonds": {"to": "As", "length_Å": [2.417, 2.447], "ICOHP_eV": [-5.55, -4.79], "ICOBI": [0.986, 0.764]}}], "broken_back_bonds_in_the_cell": 6}, "levels_eV": {"about": "The edges are the highest filled and lowest empty levels on the mesh, from the vacuum over the top face. The whole slab's are often states of its untreated back, so the upper half's take only levels with a third or more of their weight above about the starting slab's middle, and can jump by 1 eV or more as a level crosses that share. They are a thin slab's, which may be surface states, and aren't the bulk's ionisation energy or electron affinity.", "edges": {"r²SCAN+rVV10": {"before": {"whole_slab": [-5.17, -4.08], "upper_half": [-5.17, -4.08]}, "after": {"whole_slab": [-4.78, -3.47], "upper_half": [-4.78, -3.15]}}, "HSE06": {"before": {"whole_slab": [-5.33, -3.91], "upper_half": [-5.33, -3.91]}, "after": {"whole_slab": [-4.99, -3.32], "upper_half": [-4.99, -2.95]}}}, "rise_of_the_vacuum_level_over_the_held_atoms'_potential": {"r²SCAN+rVV10": -0.44, "RPBE": -0.31, "rev-vdW-DF2": -0.33, "HSE06": -0.39}}, "other_structures": {"others_that_r²SCAN+rVV10_relaxed_to_within_0.01_to_0.2_eV_a_cell": 2}, "structure": {"about": "Relaxed in r²SCAN+rVV10, in Cartesian Å, and without its 36 deepest atoms.", "cell": [[11.98, 0.0, 0.0], [0.0, 11.295, 0.0], [0.0, 0.0, 28.0]], "added": ["H 11.98 2.82 14.83", "H 7.99 2.82 14.83", "H 3.99 2.83 14.83", "H 3.99 0.53 14.51", "H 7.99 0.53 14.51", "H 11.98 0.53 14.51", "Br 9.98 4.61 12.39", "Br 5.99 4.61 12.39", "Br 1.99 4.61 12.39", "Br 3.99 9.91 12.16", "Br 7.99 9.91 12.16", "Br 11.98 9.91 12.16", "Br 5.99 7.09 10.05", "Br 2.00 7.09 10.05", "Br 9.98 7.09 10.05", "H 11.98 5.03 9.43", "H 3.99 5.03 9.43", "H 7.99 5.04 9.43"], "others": ["As 7.99 1.80 13.73", "As 11.98 1.80 13.73", "As 3.99 1.80 13.73", "Ga 5.99 2.30 12.41", "Ga 9.98 2.30 12.41", "Ga 2.00 2.30 12.41", "As 5.99 1.27 10.22", "As 2.00 1.27 10.22", "As 9.98 1.27 10.22", "Ga 3.99 11.15 10.19", "Ga 7.99 11.15 10.19", "Ga 11.98 11.15 10.19", "Ga 2.00 2.77 8.29", "Ga 5.99 2.78 8.29", "Ga 9.98 2.78 8.29", "As 0.00 4.16 8.21", "As 3.99 4.16 8.20", "As 7.99 4.16 8.20", "As 3.99 9.83 8.18", "As 7.99 9.83 8.18", "As 0.00 9.83 8.18", "Ga 5.99 8.44 8.17", "Ga 9.98 8.44 8.17", "Ga 2.00 8.44 8.17"]}, "run_times": ["r²SCAN+rVV10 relaxation of the starting surface in our DFT code, with other functionals' single points (60 atoms): 781 s on 16 vCPUs (AMD EPYC).", "r²SCAN+rVV10 relaxations of a gas in our DFT code, with other functionals' single points, 5 runs (1 to 4 atoms): 138 to 657 s each on 8 vCPUs (AMD EPYC, Intel Xeon).", "relaxations with the treatment undone, on the learned potential PET-MAD-S (1.6): 30 s on 16 vCPUs (AMD EPYC 9755).", "r²SCAN+rVV10 relaxations of the surfaces that products leave behind, in our DFT code, with other functionals' single points, 2 runs (59 to 74 atoms): 1,711 to 2,454 s each on 16 vCPUs (AMD EPYC).", "HSE06 single points in our DFT code, from r²SCAN+rVV10's states (60 atoms): 89 s on one H200.", "basin hopping on the learned potentials PET-MAD-XS and PET-MAD-S (1.6), 4 runs (78 atoms): 1,589 to 3,228 s each on 16 vCPUs (AMD EPYC, Intel Xeon).", "random changes to structures, with no calculation, 2 runs: 5 s each on 4 vCPUs (AMD EPYC).", "relaxations with a learned potential, and not DFT, 5 runs (78 atoms): 1 to 24 s each on one shared H100.", "r²SCAN+rVV10 relaxations of a coverage's candidates in our DFT code, with other functionals' single points, 2 runs (78 atoms): 2,060 to 6,713 s each on 16 vCPUs (AMD EPYC, Intel Xeon 6975P-C).", "r²SCAN+rVV10 relaxations of the surfaces that products leave behind, in our DFT code, with other functionals' single points (76 atoms): 4,568 s on 32 vCPUs (Intel Xeon).", "HSE06 single points in our DFT code, from r²SCAN+rVV10's states (78 atoms): 193 s on one H100."]}